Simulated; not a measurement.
{"formula": "EuCd2As2", "space_group": "P-3m1", "property": "band gap", "method": {"name": "HSE06, without phonons or spin–orbit coupling", "program": "our DFT code", "known_error": "In our tests on three rock-salt chalcogenides of divalent europium, HSE06's gap was 1 to 1.5 eV narrower than the measured one, and we have no test on its other compounds."}, "notes": ["With divalent europium this gap depends on the code: VASP's is usually about 0.3 eV narrower than our DFT code's.", "HSE06 with spin–orbit coupling isn't set up here for magnets.", "The remaining notes are on the crystal's structure and ground state.", "r²SCAN can make the volume of a compound of divalent Eu 5% too small."], "caution": "The crystal's structure or ground state is in some doubt; see the notes after the results.", "values": {"band_gap_eV": 0.47, "gap_type": "direct", "valence_top_at": "Γ", "conduction_bottom_at": "Γ", "least_direct_gap_eV": 0.47, "band_gap_with_spin_orbit_eV": null}, "structure": {"cell": {"a": 4.44, "c": 7.215}, "sites": [["Eu", "1a", 0, 0, 0], ["Cd", "2d", "1/3", "2/3", 0.3651], ["As", "2d", "1/3", "2/3", 0.757]], "relaxed_in": "r²SCAN+rVV10", "starting_structure": "a calculated one from the Materials Project"}, "ground_state": {"method": "r²SCAN+rVV10", "program": "our DFT code", "energy_above_hull_meV_per_atom": 0, "band_gap_eV": 0.0, "magnetic_order": "ferromagnetic", "kind_of_order_is_decided_in_this_method": false}, "notes_on_the_results": {"notes": ["Both edges belong to the majority spin.", "The remaining notes are on the crystal's structure and ground state.", "The magnetic order is undecided, since the lowest states are too close to rank with confidence.", "r²SCAN puts europium's filled 4f states too high, which often closes a gap, and then makes its magnetic order unreliable. In that functional the crystal's electrons nearly fill whole bands, so the real one may well be a semiconductor.", "r²SCAN+rVV10 can choose the wrong magnetic order in a metal."]}, "run_times": {"this_property": ["Our DFT code, HSE06 single point with band energies, 2 runs (5 atoms, 144 k-points, spin-polarised): 37 s (bands at 2 k-points) and 38 s (bands at 4 k-points) on 16 vCPUs (AMD EPYC).", "Our DFT code, PBEsol+U single point, 2 runs (5 atoms, 36 k-points, spin-polarised): 4 to 5 s each on 4 vCPUs.", "Our DFT code, PBEsol+U search for the lowest filling of the orbitals (5 atoms, 36 k-points, spin-polarised, light settings): 6 s on 4 vCPUs (AMD EPYC).", "Our DFT code, HSE06 single point with band energies (5 atoms, 144 k-points, bands at 2 k-points, spin-polarised): 73 s on 16 vCPUs (AMD EPYC).", "Together these used 40 vCPU-minutes."]}}